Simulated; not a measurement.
{"series": "Crystals in Fm-3m with 2 Al and 1 X in the primitive cell: Hall coefficients", "what_changes": "the element X, and at times its site or the structure's type", "about": "These values are gathered from the members' own records, and the series may have further members that aren't given here. A pair of members is compared in the methods that have both. The methods disagree on it if two put it in opposite orders, each by more than any stated margin, and it's otherwise too close to tell if one is within that margin. Signs are counted likewise. A percentage is null where the mean size is within the margin. Agreement between methods doesn't show that they're right.", "quantities": [{"quantity": "the mean weak-field Hall coefficient at 295 K, for equal mean free paths, in 1e-10 m³/C", "methods_and_checks": ["Plane-wave PAW DFT, on perfect crystals at zero pressure, some of which may really be disordered, or stable only at another pressure or temperature. The main method is r²SCAN. Every method takes the main one's 0 K lattice. The transport is semiclassical, and the scattering isn't calculated: all states are assumed to have equal paths. The mean is a third of the Hall tensor's trace, and is negative for electrons. Our Hall coefficients missed their lab check, which was fixed beforehand for equal paths. In 15 nonmagnetic compounds at room temperature, two of them silicides and none an aluminide, the main method's differed from the measured ones by a median 59%, with one sign wrong, and 5 of 14 elements' signs were wrong too. For equal times the compounds' differed by 57%, with no sign wrong. With the phonons' own scattering they differed by 39%, with no sign wrong, in the 14 that gave a value. Most of the measurements are of films or were read off figures, and three doubtful ones were left out. Other studies of three of our worst misses, which we looked for only afterwards, differ from those used by up to tenfold and lie nearer to ours, so these figures may overstate our errors up to twofold."], "members": [{"member": "PdAl2 (Fm-3m)", "note": "In HSE06 the program warned of a possible lower state, with a gap or unpaired spins, though true metals can get that warning too. None was searched for.", "r²SCAN": 0.535, "PBEsol": 0.523, "LAK": 0.542, "HSE06": 0.528, "r²SCAN with spin–orbit coupling": 0.539}, {"member": "PtAl2 (Fm-3m)", "note": "In HSE06 the program warned of a possible lower state, with a gap or unpaired spins, though true metals can get that warning too. None was searched for.", "r²SCAN": 0.518, "PBEsol": 0.511, "LAK": 0.517, "HSE06": 0.521, "r²SCAN with spin–orbit coupling": 0.559}, {"member": "AuAl2 (Fm-3m)", "r²SCAN": 1.96, "PBEsol": 1.9, "LAK": 1.97, "HSE06": 1.94, "r²SCAN with spin–orbit coupling": 2.32}], "agreement": {"margin": 0.05, "all methods": {"on_each_member's_sign": {"agree": 3, "disagree": 0}, "on_each_pair's_order": {"agree": 2, "disagree": 0, "too_close_to_tell": 1}}, "PBEsol against r²SCAN": {"on_each_member's_sign": {"agree": 3, "disagree": 0}, "on_each_pair's_order": {"agree": 2, "disagree": 0, "too_close_to_tell": 1}, "mean_difference": -0.0263, "mean_absolute_difference_as_percent_of_the_mean_size": 2.6, "mean_absolute_difference_in_changes_between_members_as_percent_of_their_mean_size": 3.7}, "LAK against r²SCAN": {"on_each_member's_sign": {"agree": 3, "disagree": 0}, "on_each_pair's_order": {"agree": 2, "disagree": 0, "too_close_to_tell": 1}, "mean_difference": 0.00533, "mean_absolute_difference_as_percent_of_the_mean_size": 0.6, "mean_absolute_difference_in_changes_between_members_as_percent_of_their_mean_size": 0.8}, "HSE06 against r²SCAN": {"on_each_member's_sign": {"agree": 3, "disagree": 0}, "on_each_pair's_order": {"agree": 2, "disagree": 0, "too_close_to_tell": 1}, "mean_difference": -0.008, "mean_absolute_difference_as_percent_of_the_mean_size": 1.0, "mean_absolute_difference_in_changes_between_members_as_percent_of_their_mean_size": 1.6}, "r²SCAN with spin–orbit coupling against r²SCAN": {"on_each_member's_sign": {"agree": 3, "disagree": 0}, "on_each_pair's_order": {"agree": 2, "disagree": 0, "too_close_to_tell": 1}, "mean_difference": 0.135, "mean_absolute_difference_as_percent_of_the_mean_size": 13.4, "mean_absolute_difference_in_changes_between_members_as_percent_of_their_mean_size": 24.7}}}, {"quantity": "the mean weak-field Hall coefficient at 295 K, for equal relaxation times, in 1e-10 m³/C", "methods_and_checks": ["Plane-wave PAW DFT, on perfect crystals at zero pressure, some of which may really be disordered, or stable only at another pressure or temperature. The main method is r²SCAN. Every method takes the main one's 0 K lattice. The transport is semiclassical, and the scattering isn't calculated: all states are assumed to have equal times. The mean is a third of the Hall tensor's trace, and is negative for electrons. Our Hall coefficients missed their lab check, which was fixed beforehand for equal paths. In 15 nonmagnetic compounds at room temperature, two of them silicides and none an aluminide, the main method's differed from the measured ones by a median 59%, with one sign wrong, and 5 of 14 elements' signs were wrong too. For equal times the compounds' differed by 57%, with no sign wrong. With the phonons' own scattering they differed by 39%, with no sign wrong, in the 14 that gave a value. Most of the measurements are of films or were read off figures, and three doubtful ones were left out. Other studies of three of our worst misses, which we looked for only afterwards, differ from those used by up to tenfold and lie nearer to ours, so these figures may overstate our errors up to twofold."], "members": [{"member": "PdAl2 (Fm-3m)", "note": "In HSE06 the program warned of a possible lower state, with a gap or unpaired spins, though true metals can get that warning too. None was searched for.", "r²SCAN": 0.741, "PBEsol": 0.754, "LAK": 0.707, "HSE06": 0.67, "r²SCAN with spin–orbit coupling": 0.727}, {"member": "PtAl2 (Fm-3m)", "note": "In HSE06 the program warned of a possible lower state, with a gap or unpaired spins, though true metals can get that warning too. None was searched for.", "r²SCAN": 1.03, "PBEsol": 1.05, "LAK": 1.03, "HSE06": 0.984, "r²SCAN with spin–orbit coupling": 0.988}, {"member": "AuAl2 (Fm-3m)", "r²SCAN": 1.6, "PBEsol": 1.58, "LAK": 1.6, "HSE06": 1.54, "r²SCAN with spin–orbit coupling": 1.7}], "agreement": {"margin": 0.05, "all methods": {"on_each_member's_sign": {"agree": 3, "disagree": 0}, "on_each_pair's_order": {"agree": 3, "disagree": 0}}, "PBEsol against r²SCAN": {"on_each_member's_sign": {"agree": 3, "disagree": 0}, "on_each_pair's_order": {"agree": 3, "disagree": 0}, "mean_difference": 0.00433, "mean_absolute_difference_as_percent_of_the_mean_size": 1.6, "mean_absolute_difference_in_changes_between_members_as_percent_of_their_mean_size": 4.7}, "LAK against r²SCAN": {"on_each_member's_sign": {"agree": 3, "disagree": 0}, "on_each_pair's_order": {"agree": 3, "disagree": 0}, "mean_difference": -0.0113, "mean_absolute_difference_as_percent_of_the_mean_size": 1.0, "mean_absolute_difference_in_changes_between_members_as_percent_of_their_mean_size": 4.0}, "HSE06 against r²SCAN": {"on_each_member's_sign": {"agree": 3, "disagree": 0}, "on_each_pair's_order": {"agree": 3, "disagree": 0}, "mean_difference": -0.059, "mean_absolute_difference_as_percent_of_the_mean_size": 5.3, "mean_absolute_difference_in_changes_between_members_as_percent_of_their_mean_size": 2.9}, "r²SCAN with spin–orbit coupling against r²SCAN": {"on_each_member's_sign": {"agree": 3, "disagree": 0}, "on_each_pair's_order": {"agree": 3, "disagree": 0}, "mean_difference": 0.0147, "mean_absolute_difference_as_percent_of_the_mean_size": 4.6, "mean_absolute_difference_in_changes_between_members_as_percent_of_their_mean_size": 16.5}}}, {"quantity": "the mean weak-field Hall coefficient at 295 K, for the phonons' own scattering, in 1e-10 m³/C", "methods_and_checks": ["Plane-wave PAW DFT, on perfect crystals at zero pressure, some of which may really be disordered, or stable only at another pressure or temperature. The main method is r²SCAN. The linearised Boltzmann equation was solved at 295 K, at each functional's own 0 K lattice and without spin–orbit coupling, with harmonic phonons and their couplings from density-functional perturbation theory. It leaves out thermal expansion, anharmonicity, defects and all other scattering. The mean is a third of the Hall tensor's trace, and is negative for electrons. Our Hall coefficients missed their lab check, which was fixed beforehand for equal paths. In 15 nonmagnetic compounds at room temperature, two of them silicides and none an aluminide, the main method's differed from the measured ones by a median 59%, with one sign wrong, and 5 of 14 elements' signs were wrong too. For equal times the compounds' differed by 57%, with no sign wrong. With the phonons' own scattering they differed by 39%, with no sign wrong, in the 14 that gave a value. Most of the measurements are of films or were read off figures, and three doubtful ones were left out. Other studies of three of our worst misses, which we looked for only afterwards, differ from those used by up to tenfold and lie nearer to ours, so these figures may overstate our errors up to twofold."], "members": [{"member": "PdAl2 (Fm-3m)", "note": "In HSE06 the program warned of a possible lower state, with a gap or unpaired spins, though true metals can get that warning too. None was searched for.", "r²SCAN": 0.747, "PBEsol": 0.77, "RPBE": 0.795}, {"member": "PtAl2 (Fm-3m)", "note": "In HSE06 the program warned of a possible lower state, with a gap or unpaired spins, though true metals can get that warning too. None was searched for.", "r²SCAN": 1.3, "PBEsol": 1.32, "RPBE": 1.35}, {"member": "AuAl2 (Fm-3m)", "r²SCAN": 1.77, "PBEsol": 1.75, "RPBE": 1.77}], "agreement": {"margin": 0.05, "all methods": {"on_each_member's_sign": {"agree": 3, "disagree": 0}, "on_each_pair's_order": {"agree": 3, "disagree": 0}}, "PBEsol against r²SCAN": {"on_each_member's_sign": {"agree": 3, "disagree": 0}, "on_each_pair's_order": {"agree": 3, "disagree": 0}, "mean_difference": 0.00767, "mean_absolute_difference_as_percent_of_the_mean_size": 1.7, "mean_absolute_difference_in_changes_between_members_as_percent_of_their_mean_size": 4.2}, "RPBE against r²SCAN": {"on_each_member's_sign": {"agree": 3, "disagree": 0}, "on_each_pair's_order": {"agree": 3, "disagree": 0}, "mean_difference": 0.0327, "mean_absolute_difference_as_percent_of_the_mean_size": 2.6, "mean_absolute_difference_in_changes_between_members_as_percent_of_their_mean_size": 4.9}}}, {"quantity": "the transverse magnetoresistance at 295 K, in 10 T and for a path of 10 nm, in %", "methods_and_checks": ["Plane-wave PAW DFT, on perfect crystals at zero pressure, some of which may really be disordered, or stable only at another pressure or temperature. The main method is r²SCAN. Every method takes the main one's 0 K lattice. The transport is semiclassical, and the scattering isn't calculated: all states are assumed to have equal paths. It's a mean over three axes at right angles, and has no lab check."], "members": [{"member": "PdAl2 (Fm-3m)", "note": "In HSE06 the program warned of a possible lower state, with a gap or unpaired spins, though true metals can get that warning too. None was searched for.", "r²SCAN": 0.43, "PBEsol": 0.46, "LAK": 0.44, "HSE06": 0.47, "r²SCAN with spin–orbit coupling": 0.36}, {"member": "PtAl2 (Fm-3m)", "note": "In HSE06 the program warned of a possible lower state, with a gap or unpaired spins, though true metals can get that warning too. None was searched for.", "r²SCAN": 0.35, "PBEsol": 0.36, "LAK": 0.35, "HSE06": 0.36, "r²SCAN with spin–orbit coupling": 0.2}, {"member": "AuAl2 (Fm-3m)", "r²SCAN": 0.73, "PBEsol": 0.8, "LAK": 0.73, "HSE06": 0.75, "r²SCAN with spin–orbit coupling": 0.41}], "agreement": {"margin": 0.01, "all methods": {"on_each_member's_sign": {"agree": 3, "disagree": 0}, "on_each_pair's_order": {"agree": 3, "disagree": 0}}, "PBEsol against r²SCAN": {"on_each_member's_sign": {"agree": 3, "disagree": 0}, "on_each_pair's_order": {"agree": 3, "disagree": 0}, "mean_difference": 0.0367, "mean_absolute_difference_as_percent_of_the_mean_size": 7.3, "mean_absolute_difference_in_changes_between_members_as_percent_of_their_mean_size": 15.8}, "LAK against r²SCAN": {"on_each_member's_sign": {"agree": 3, "disagree": 0}, "on_each_pair's_order": {"agree": 3, "disagree": 0}, "mean_difference": 0.00333, "mean_absolute_difference_as_percent_of_the_mean_size": 0.7, "mean_absolute_difference_in_changes_between_members_as_percent_of_their_mean_size": 2.6}, "HSE06 against r²SCAN": {"on_each_member's_sign": {"agree": 3, "disagree": 0}, "on_each_pair's_order": {"agree": 3, "disagree": 0}, "mean_difference": 0.0233, "mean_absolute_difference_as_percent_of_the_mean_size": 4.6, "mean_absolute_difference_in_changes_between_members_as_percent_of_their_mean_size": 7.9}, "r²SCAN with spin–orbit coupling against r²SCAN": {"on_each_member's_sign": {"agree": 3, "disagree": 0}, "on_each_pair's_order": {"agree": 3, "disagree": 0}, "mean_difference": -0.18, "mean_absolute_difference_as_percent_of_the_mean_size": 35.8, "mean_absolute_difference_in_changes_between_members_as_percent_of_their_mean_size": 65.8}}}]}